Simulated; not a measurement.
{"title": "Selective deposition: binding and first reactions of RuCpEt(CO)₂ [dicarbonyl(cyclopentadienyl)(ethyl)ruthenium] on Si(100)-(2×1), with one H on each dimer atom", "notation": "A star marks what is bound to the surface. Cp is cyclopentadienyl, Et is ethyl and CO is carbonyl.", "series": [{"series": "Selective deposition: RuCpEt(CO)₂ [dicarbonyl(cyclopentadienyl)(ethyl)ruthenium] on each surface", "what_changes": "the surface"}, {"series": "Selective deposition: each precursor on Si(100)-(2×1), with one H on each dimer atom", "what_changes": "the precursor"}], "method": {"slab": "The slab was cut from the bulk crystal, with 7 atomic layers and an H-capped back. The lowest 2 layers and their H are held. For this record DFT relaxed all but the 32 held atoms of the slab's 80 (Si₅₆H₂₄), in a periodic cell of 10.87 by 10.87 Å at 90° (1.18 nm²) that is 32.5 Å high.", "dft": "Plane-wave PAW DFT, with a cutoff of 540 eV (around which the plane waves fade out), a 2×2 mesh of k-points shifted from Γ by 0.5 and 0.5 of a step, Gaussian smearing of 0.01 eV and a dipole correction. Each gas is one molecule in a box, at the same cutoff. Structures were converged on r²SCAN+rVV10's own forces, to 0.03 eV/Å unless a doubt says otherwise, by our optimiser, in which a learned potential only chooses the next point. Each energy is then a single point with a search for lower electronic states, magnetic ones included. The values in HSE06-D3(BJ), optB88-vdW, rev-vdW-DF2 and ωB97M-V are such single points on r²SCAN+rVV10's structures, and not those methods' own minima or saddles. ωB97M-V was run only where r²SCAN+rVV10 gives the slab a gap of over 1.2 eV in all the states concerned.", "search_for_poses": "Poses of the whole molecule were proposed by the learned potential PET-MAD-S 1.6.0 and another learned potential, from 240 starts and by brief heating. DFT relaxed 7 of the lowest. The bound state is the lowest that stayed whole, of those and of the reactions' own starts, and a lower one may exist.", "search_for_reactions": "The sorts of reaction were chosen by rule, from the molecule's groups and the face's sites. Each was searched with the potential PET-MAD (PET-MAD-S 1.6, learned from r²SCAN without spin), with D3(BJ) added, from many docked starts at a few sites of each kind and from the lowest poses, by climbing from half-made bonds and by driving them. A second search with a learned potential proposed further paths. DFT followed the likeliest paths of the likeliest sorts, going by their tops and by how firmly their products are held. A product is its own path's, and a lower one may lie at another site. A saddle has a negative curvature in DFT, and was followed down on both sides. No barrier was searched for between the gas, the bound state and a path's own start. A lower path, or another reaction altogether, may exist.", "warnings": "The optimiser's points go through the program's interface for dynamics, which can warn of a trajectory's energy whenever the search jumps to an unrelated structure. A real change of electronic state at a given structure shows against its single point, and is then listed as a doubt.", "states": "All of these are r²SCAN+rVV10's, unless a key names another method. An atom's number is its place in the cell, and a bonded neighbour is any atom within about 1.3 times the sum of the covalent radii, which at a saddle can be a mere contact. Energies count from the surface before the step, with any arriving gas far away. An imaginary wavenumber is from DFT's curvature along a direction that the optimiser's model gave, so its size is a lower limit. Bader's charges are left out where their basins were doubtful, and on a slab with covalent bonds between like atoms, where their signs can mislead. Löwdin's are on another scale, and are too positive by the electrons that their orbitals miss, as their mean shows. Atoms' moments are Hirshfeld's. A slab's gap and edges are those of the whole thin slab at its k-points, surface states and underside included, so they aren't the material's own. Those points omit Γ, so they can overstate even the slab's gap, and serve only to compare states. Where a molecule has no bound empty level, its LUMO is a state of its box. The dipole is the whole cell's, and is positive where its positive end is on top. Lists of vibrations hold the other atoms still, and so can give a smaller imaginary one. Positions are those of the molecule and the atoms that hold it, with the vacuum along +z."}, "known_errors": ["This method's transition states missed our check against measurements: r²SCAN+rVV10 put 18 of 19, mostly of small molecules on silicon and metals, lower against the gas than experiments do, and was off by 0.38 eV on average (76% of their mean size, or 3.7 decades in a rate at 250 °C), and rev-vdW-DF2 by 0.30 eV (59%). A second check judged r²SCAN+rVV10's mean errors by pass marks that we fixed beforehand. Its measurements are mostly of small molecules, and its desorptions mostly of weakly bound ones, near 200 K. The 55 free-energy barriers to desorption from metals were 22% off, mostly too high, which passes, but is no better than guessing one value for all (rev-vdW-DF2 was 30% off, mostly too low, and misses). Without Au and Ag r²SCAN+rVV10's error is 32%, which would miss. The 31 on bare oxides and graphite were 18% off, which passes (rev-vdW-DF2 was 29% off, and misses). The 20 prefactors of desorption were 1.5 decades off, mostly too high, which only just passes, but is no better than guessing one value for all. The 16 free-energy barriers to a first reaction on metals were 26% off, mostly too low, which misses (rev-vdW-DF2 was 26% off, mostly too low, and misses). The 14 free-energy barriers to a layer's decomposition on metals were 51% off, mostly too high, which misses, and is no better than guessing one value for all (rev-vdW-DF2 was 50% off, and misses). The worst was four times too high, in a perfect layer that left its fragments no free site, and 3 more layers gave no value. The 10 chances that a precursor reacts at a collision were 4.2 decades off, too high in 8, which misses, and is no better than guessing one value for all (rev-vdW-DF2 was 4.0 decades off, too high in 8, and misses). About half of those references are our estimates from the dose that saturates a face, whereas the calculation is for its best site. The 12 chances that H₂ or CH₄ reacts at a collision with a metal were 1.6 decades off, too high in 12, which passes (rev-vdW-DF2 was 1.0 decades off, too high in 10, and passes). The 43 full layers' densities were 27% off, which misses. On metals the outcome was right for 42 of 43 molecules that react on heating, and 18 of 27 that leave whole, which misses. Another 5 of its slowest cases hadn't ended. No rate was checked for a precursor of Mo, Ru or Hf, on a native oxide, or for any precursor on a layer.", "In r²SCAN+rVV10, 39 bound states moved by 0.02 eV on average (1% of the binding), and by 0.2 eV at most. The tops of 34 fastest reactions moved by 0.11 eV (11% of the barrier): four were lower by 0.1 to 0.5 eV, and three were higher, the worst by 0.8 and 1.2 eV. Once a slower reaction's top fell by 0.5 eV, which made it the fastest. Both searches share their potentials and their rules for sites, so they can miss the same path.", "Outside the rates, energies are electronic ones, extrapolated to no smearing, with no zero-point, thermal or entropy terms and no spin–orbit coupling. They hold for this slab and coverage, and the slab's size wasn't varied for this case.", "The face is one ideal slab, without steps, defects or impurities other than any that its description names, and it carries one such molecule in each cell.", "These are calculated steps on ideal slabs, and no forecast of whether or where a film grows, even where the methods agree. A rule that we built on such steps called 22 of 50 published cases of selective deposition rightly (44%), where always saying “no selectivity” gets 25.", "Our H-terminated Si(100) is taken to keep all its H, but a dimer's loss of H₂ costs only 2.2 eV on average in r²SCAN+rVV10. So a hot face has some bare dimers, whose reactions are left out, and can outweigh those that are given."], "doubts": ["This is the flat monohydride, whereas a wafer that was last cleaned in HF is rougher and richer in H.", "Some of these results are doubtful; see the notes after them."], "binding": {"value": {"quantity": "adsorption energy, which is negative where it binds. With its sign turned it's the barrier to desorption, if none lies in the way of adsorption", "eV": {"r²SCAN+rVV10": -0.51, "HSE06-D3(BJ)": -0.63, "optB88-vdW": -0.68, "rev-vdW-DF2": -0.48, "ωB97M-V": -0.62}, "agreement": "The slab's 5 methods with dispersion agree on the sign, and span 0.20 eV, or 39% of r²SCAN+rVV10's value."}, "relaxed_poses_above_the_lowest_in_r²SCAN+rVV10_eV": "0.00, 0.00, 0.00, 0.02, 0.03, 0.03, 0.04. These are the relaxations' own energies, before any search for a lower magnetic state.", "held_by": "no bond or hydrogen bond, going by distances", "shortest_distances_Å": {"its O to the face's Si": 3.39}, "states": {"the surface alone": {"bonded_neighbours_Å": {"Si41": "Si37 2.35, Si50 2.36, Si49 2.36, Si34 2.38", "Si46": "Si35 2.35, Si54 2.36, Si51 2.36, Si34 2.38"}, "loewdin_charges_e": {"Si41": 0.02, "Si46": 0.02, "mean of all atoms": 0.04}, "gap_eV": {"r²SCAN+rVV10": 1.69, "HSE06-D3(BJ)": 2.12}, "band_edges_from_the_vacuum_eV": {"r²SCAN+rVV10": {"highest_filled": -5.24, "lowest_empty": -3.56}, "HSE06-D3(BJ)": {"highest_filled": -5.49, "lowest_empty": -3.37}}, "dipole_e_Å": 0.04}, "the free molecule": {"bonded_neighbours_Å": {"Ru81": "8 C at 1.85 to 2.30", "O100": "C99 1.15"}, "loewdin_charges_e": {"Ru81": 0.72, "O100": -0.21, "mean of all atoms": 0.04}, "homo_lumo_gap_eV": {"r²SCAN+rVV10": 4.11, "HSE06-D3(BJ)": 5.02}}, "the bound molecule": {"bonded_neighbours_Å": {"Si41": "Si37 2.35, Si50 2.36, Si49 2.36, Si34 2.38", "Si46": "Si35 2.35, Si51 2.35, Si54 2.36, Si34 2.38", "Ru81": "8 C at 1.84 to 2.30", "O100": "C99 1.16"}, "loewdin_charges_e": {"Si41": 0.03, "Si46": 0.03, "Ru81": 0.73, "O100": -0.23, "mean of all atoms": 0.04}, "gap_eV": {"r²SCAN+rVV10": 1.68, "HSE06-D3(BJ)": 2.11}, "dipole_e_Å": 0.23}}, "vibrations": {"method": "r²SCAN+rVV10, harmonic, with imaginary wavenumbers written as negative", "moving_atoms": "C9H10O2Ru", "zero_point_energy_less_the_reactants_eV": 0.01, "wavenumbers_per_cm": [3246, 3239, 3231, 3221, 3209, 3091, 3065, 3052, 3022, 2982, 2048, 1985, 1484, 1480, 1475, 1456, 1443, 1390, 1376, 1373, 1278, 1260, 1199, 1131, 1077, 1068, 1038, 1029, 1013, 973, 952, 918, 915, 852, 845, 836, 817, 810, 713, 634, 616, 610, 591, 552, 535, 525, 493, 472, 357, 315, 302, 267, 257, 166, 136, 113, 104, 86, 80, 68, 51, 45, 28, 27, 14, 12]}, "positions_Å": "Si34 2.72 8.15 12.50; Si35 0.00 10.87 12.23; Si37 5.43 5.44 12.24; Si41 4.15 6.72 13.74; Si46 1.28 9.59 13.73; Si49 3.23 4.92 14.95; Si50 5.96 7.63 14.94; Si51 2.20 11.39 14.93; Si54 -0.52 8.66 14.95; Ru81 4.04 9.33 18.85; C82 4.39 11.57 18.49; C83 5.41 10.84 17.80; C84 6.19 10.15 18.76; C85 5.65 10.45 20.05; C86 4.55 11.33 19.88; H87 3.65 12.21 18.03; H88 5.55 10.81 16.73; H89 7.04 9.52 18.55; H90 6.02 10.08 20.99; H91 3.93 11.72 20.66; C92 1.17 10.40 19.25; C93 2.13 9.39 19.85; H94 0.23 10.43 19.81; H95 0.92 10.17 18.21; H96 1.57 11.42 19.26; H97 1.67 8.39 19.83; H98 2.35 9.62 20.89; C99 3.17 8.61 17.40; O100 2.65 8.14 16.48; C101 4.27 7.63 19.52; O102 4.43 6.57 19.94"}, "reactions": [{"sort": "exchange of its C₅H₅ with the face's Si–H", "equation": "Si–H* + RuCpEt(CO)₂ → Si–RuEt(CO)₂* + CpH", "reacting_bonds": {"where_the_path's_search_began": "at a SiH bonded to three Si, with that group's own hydrogen", "bonds_to_form": ["H74–C85", "Ru81–Si50"], "bonds_to_break": ["Si50–H74"], "bonds_free_to_break_or_stay": ["Ru81–C82", "Ru81–C83", "Ru81–C84", "Ru81–C85", "Ru81–C86"]}, "outcome": "Two saddles were found on the path.", "values": [{"quantity": "barrier, from the bound molecule to the highest saddle", "eV": {"r²SCAN+rVV10": 1.85, "HSE06-D3(BJ)": 1.86, "optB88-vdW": 1.81, "rev-vdW-DF2": 1.76, "ωB97M-V": 2.19}, "agreement": "The slab's 5 methods with dispersion span 0.43 eV, or 23% of r²SCAN+rVV10's value."}, {"quantity": "energy of the highest saddle, from the reactants apart", "eV": {"r²SCAN+rVV10": 1.33, "HSE06-D3(BJ)": 1.23, "optB88-vdW": 1.13, "rev-vdW-DF2": 1.28, "ωB97M-V": 1.57}, "agreement": "The slab's 5 methods with dispersion agree on the sign, and span 0.44 eV, or 33% of r²SCAN+rVV10's value."}, {"quantity": "reaction energy with all the products on the surface, from the reactants apart", "eV": {"r²SCAN+rVV10": 0.6, "HSE06-D3(BJ)": 0.43, "optB88-vdW": 0.38, "rev-vdW-DF2": 0.58, "ωB97M-V": 0.61}, "agreement": "The slab's 5 methods with dispersion agree on the sign, and span 0.23 eV, or 38% of r²SCAN+rVV10's value."}, {"quantity": "reaction energy with the by-product in the gas, from the reactants apart"}, {"quantity": "desorption energy of the by-product, which includes the surface's relaxation afterwards, with no barrier searched for", "eV": {"r²SCAN+rVV10": 0.67, "HSE06-D3(BJ)": 0.53, "optB88-vdW": 0.72, "rev-vdW-DF2": 0.62, "ωB97M-V": 0.86}, "agreement": "The slab's 5 methods with dispersion agree on the sign, and span 0.33 eV, or 49% of r²SCAN+rVV10's value."}], "notes": ["Where two minima follow each other on the path, the saddle between them wasn't located. They can differ in conformation or in bonding.", "HSE06-D3(BJ)'s values are less sure, since the program warned of saddle 1 and the path's end (dispersion reference change)."], "states": [{"state": "the path's start", "is": "a minimum", "energy_eV": -0.42, "lengths_Å": {"H74–C85": 2.82, "Ru81–Si50": 4.55, "Si50–H74": 1.49, "Ru81–C82": 2.28, "Ru81–C83": 2.3, "Ru81–C84": 2.32, "Ru81–C85": 2.3, "Ru81–C86": 2.28}, "bonded_neighbours_Å": {"Si50": "H74 1.49, Si41 2.35, Si42 2.35, Si53 2.41", "H74": "Si50 1.49", "Ru81": "8 C at 1.85 to 2.32", "C82": "H87 1.08, C86 1.43, C83 1.43, Ru81 2.28", "C83": "H88 1.08, C84 1.42, C82 1.43, Ru81 2.30", "C84": "H89 1.08, C83 1.42, C85 1.43, Ru81 2.32", "C85": "H90 1.08, C86 1.42, C84 1.43, Ru81 2.30", "C86": "H91 1.08, C85 1.42, C82 1.43, Ru81 2.28"}, "loewdin_charges_e": {"Si50": 0.14, "H74": -0.07, "Ru81": 0.73, "C82": -0.22, "C83": -0.17, "C84": -0.2, "C85": -0.19, "C86": -0.19, "mean of all atoms": 0.04}, "gap_eV": {"r²SCAN+rVV10": 1.68, "HSE06-D3(BJ)": 2.12}, "dipole_e_Å": 0.01}, {"state": "saddle 1", "is": "a saddle", "energy_eV": 0.88, "lengths_Å": {"H74–C85": 2.53, "Ru81–Si50": 3.4, "Si50–H74": 1.51, "Ru81–C82": 2.86, "Ru81–C83": 3.2, "Ru81–C84": 2.89, "Ru81–C85": 2.35, "Ru81–C86": 2.31}, "angles_deg": {"Si50–H74–C85": 133, "Ru81–C85–H74": 46, "H74–Si50–Ru81": 10, "C82–Ru81–Si50": 110, "C83–Ru81–Si50": 122, "C84–Ru81–Si50": 107, "C85–Ru81–Si50": 79, "C86–Ru81–Si50": 80}, "imaginary_wavenumber_per_cm": 69, "bonded_neighbours_Å": {"Si50": "H74 1.51, Si41 2.35, Si42 2.35, Si53 2.39", "H74": "Si50 1.51, Ru81 1.93", "Ru81": "C99 1.82, C101 1.83, C93 2.11, C86 2.31, C85 2.35, H74 1.93", "C82": "H87 1.08, C83 1.40, C86 1.43", "C83": "H88 1.08, C82 1.40, C84 1.41", "C84": "H89 1.08, C83 1.41, C85 1.42", "C85": "H90 1.08, C84 1.42, C86 1.43, Ru81 2.35", "C86": "H91 1.08, C82 1.43, C85 1.43, Ru81 2.31"}, "loewdin_charges_e": {"Si50": 0.2, "H74": -0.15, "Ru81": 0.72, "C82": -0.15, "C83": -0.21, "C84": -0.15, "C85": -0.28, "C86": -0.31, "mean of all atoms": 0.04}, "gap_eV": {"r²SCAN+rVV10": 1.26, "HSE06-D3(BJ)": 1.82}, "dipole_e_Å": -0.32}, {"state": "intermediate 1", "is": "a minimum", "energy_eV": 0.8, "lengths_Å": {"H74–C85": 2.66, "Ru81–Si50": 2.94, "Si50–H74": 1.54, "Ru81–C82": 3.09, "Ru81–C83": 3.47, "Ru81–C84": 3.06, "Ru81–C85": 2.33, "Ru81–C86": 2.32}, "other_bonds_since_the_reactants": "H74–Ru81 formed"}, {"state": "intermediate 2", "is": "a minimum", "energy_eV": 0.87, "lengths_Å": {"H74–C85": 2.45, "Ru81–Si50": 3.1, "Si50–H74": 1.54, "Ru81–C82": 3.08, "Ru81–C83": 3.47, "Ru81–C84": 3.07, "Ru81–C85": 2.34, "Ru81–C86": 2.32}, "other_bonds_since_the_reactants": "H74–Ru81 formed"}, {"state": "saddle 2", "is": "a saddle", "energy_eV": 1.33, "lengths_Å": {"H74–C85": 1.55, "Ru81–Si50": 2.55, "Si50–H74": 1.99, "Ru81–C82": 3.2, "Ru81–C83": 3.5, "Ru81–C84": 3.01, "Ru81–C85": 2.29, "Ru81–C86": 2.43}, "angles_deg": {"Si50–H74–C85": 136, "Ru81–C85–H74": 47, "H74–Si50–Ru81": 41, "C82–Ru81–Si50": 114, "C83–Ru81–Si50": 124, "C84–Ru81–Si50": 112, "C85–Ru81–Si50": 86, "C86–Ru81–Si50": 89}, "imaginary_wavenumber_per_cm": 934, "bonded_neighbours_Å": {"Si50": "Si41 2.39, Si42 2.40, Si53 2.41, Ru81 2.55", "H74": "Ru81 1.68", "Ru81": "H74 1.68, C101 1.83, C99 1.94, C93 2.14, C85 2.29, C86 2.43, Si50 2.55", "C82": "H87 1.08, C86 1.40, C83 1.42", "C83": "H88 1.08, C84 1.38, C82 1.42", "C84": "H89 1.08, C83 1.38, C85 1.46", "C85": "H90 1.09, C84 1.46, C86 1.46, Ru81 2.29", "C86": "H91 1.08, C82 1.40, C85 1.46, Ru81 2.43"}, "loewdin_charges_e": {"Si50": -0.04, "H74": 0.09, "Ru81": 0.63, "C82": -0.09, "C83": -0.17, "C84": -0.12, "C85": -0.24, "C86": -0.27, "mean of all atoms": 0.04}, "gap_eV": {"r²SCAN+rVV10": 1.59, "HSE06-D3(BJ)": 2.1}, "dipole_e_Å": 0.16}, {"state": "the path's end", "is": "a minimum", "energy_eV": 0.6, "lengths_Å": {"H74–C85": 1.12, "Ru81–Si50": 2.53, "Si50–H74": 3.59, "Ru81–C82": 2.58, "Ru81–C83": 3.33, "Ru81–C84": 3.45, "Ru81–C85": 2.77, "Ru81–C86": 2.26}, "bonded_neighbours_Å": {"Si50": "Si41 2.39, Si53 2.41, Si42 2.41, Ru81 2.53", "H74": "C85 1.12", "Ru81": "C101 1.84, C99 1.91, C93 2.10, C86 2.26, Si50 2.53", "C82": "H87 1.08, C86 1.38, C83 1.46", "C83": "H88 1.08, C84 1.34, C82 1.46", "C84": "H89 1.08, C83 1.34, C85 1.50", "C85": "H90 1.09, H74 1.12, C84 1.50, C86 1.51", "C86": "H91 1.08, C82 1.38, C85 1.51, Ru81 2.26"}, "loewdin_charges_e": {"Si50": -0.12, "H74": 0.2, "Ru81": 0.6, "C82": -0.15, "C83": -0.13, "C84": -0.12, "C85": -0.27, "C86": -0.19, "mean of all atoms": 0.04}, "gap_eV": {"r²SCAN+rVV10": 1.68, "HSE06-D3(BJ)": 2.11}, "dipole_e_Å": 0.29}, {"state": "the surface after the step", "is": "a minimum", "lengths_Å": {"Ru81–Si50": 2.38}, "bonded_neighbours_Å": {"Si50": "Si42 2.35, Si53 2.38, Si41 2.40, Ru81 2.38", "Ru81": "C101 1.80, C99 1.94, C93 2.10, Si50 2.38, Si41 2.72"}, "loewdin_charges_e": {"Si50": -0.06, "Ru81": 0.51, "mean of all atoms": 0.04}, "gap_eV": {"r²SCAN+rVV10": 1.44, "HSE06-D3(BJ)": 1.87}, "band_edges_from_the_vacuum_eV": {"r²SCAN+rVV10": {"highest_filled": -5.42, "lowest_empty": -3.98}, "HSE06-D3(BJ)": {"highest_filled": -5.67, "lowest_empty": -3.8}}, "dipole_e_Å": -0.18, "other_bonds_since_the_reactants": "Si41–Ru81 formed"}, {"state": "the leaving gas", "is": "a molecule of C₅H₆", "lengths_Å": {"H74–C85": 1.1}, "bonded_neighbours_Å": {"H74": "C85 1.10", "C82": "H87 1.08, C86 1.35, C83 1.46", "C83": "H88 1.08, C84 1.35, C82 1.46", "C84": "H89 1.08, C83 1.35, C85 1.50", "C85": "H90 1.10, H74 1.10, C84 1.50, C86 1.50", "C86": "H91 1.08, C82 1.35, C85 1.50"}, "loewdin_charges_e": {"H74": 0.23, "C82": -0.14, "C83": -0.14, "C84": -0.14, "C85": -0.28, "C86": -0.14, "mean of all atoms": 0.04}, "homo_lumo_gap_eV": {"r²SCAN+rVV10": 4.15, "HSE06-D3(BJ)": 5.0}}], "vibrations_at_its_top": {"method": "r²SCAN+rVV10, harmonic, with imaginary wavenumbers written as negative", "moving_atoms": "C9H11O2RuSi", "zero_point_energy_less_the_reactants_eV": -0.09, "wavenumbers_per_cm": [3225, 3208, 3198, 3178, 3093, 3058, 3058, 3047, 2992, 2988, 2080, 2003, 1837, 1504, 1483, 1480, 1433, 1432, 1393, 1381, 1326, 1257, 1249, 1179, 1125, 1101, 1082, 1073, 1044, 997, 983, 969, 932, 925, 885, 835, 821, 770, 740, 712, 658, 626, 594, 566, 553, 542, 486, 473, 463, 413, 360, 337, 326, 310, 273, 266, 198, 185, 152, 126, 113, 104, 98, 92, 78, 76, 72, 59, 49, 42, 29, -940]}, "positions_Å": {"saddle 2": "Si41 4.21 6.72 13.75; Si42 6.86 9.40 13.79; Si50 6.00 7.57 15.08; Si53 7.70 5.87 14.91; H74 4.50 7.89 16.36; Ru81 5.65 7.97 17.58; C82 4.50 10.88 18.26; C83 3.39 10.29 18.91; C84 2.97 9.21 18.16; C85 3.77 9.12 16.95; C86 4.77 10.18 17.08; H87 5.06 11.73 18.62; H88 3.01 10.58 19.88; H89 2.16 8.53 18.40; H90 3.26 8.97 16.00; H91 5.42 10.53 16.28; C92 8.51 7.32 18.76; C93 7.78 8.12 17.71; H94 9.58 7.57 18.76; H95 8.43 6.24 18.58; H96 8.13 7.51 19.77; H97 8.22 7.93 16.73; H98 7.86 9.20 17.90; C99 5.52 8.21 19.50; O100 5.41 8.28 20.63; C101 5.74 6.16 17.81; O102 5.72 5.02 17.99", "the surface after the step": "Si41 4.14 6.76 13.77; Si42 6.90 9.44 13.73; Si50 6.06 7.61 14.92; Si53 7.72 5.90 14.92; Ru81 4.14 7.72 16.32; C92 4.22 9.95 18.47; C93 4.84 9.49 17.18; H94 4.61 10.93 18.77; H95 4.44 9.26 19.29; H96 3.13 10.04 18.40; H97 5.93 9.49 17.26; H98 4.58 10.16 16.34; C99 2.48 7.69 17.31; O100 1.62 7.54 18.06; C101 5.04 6.68 17.48; O102 5.60 6.00 18.23"}}, {"sort": "exchange of its Et with the face's Si–H", "equation": "Si–H* + RuCpEt(CO)₂ → Si–Ru(C₅H₅)(CO)₂* + C₂H₆", "reacting_bonds": {"where_the_path's_search_began": "at a SiH bonded to three Si, with that group's own hydrogen", "bonds_to_form": ["H79–C93", "Ru81–Si55"], "bonds_to_break": ["Si55–H79", "Ru81–C93"]}, "outcome": "One saddle was found on the path.", "doubts": ["Some of these results are doubtful; see the notes after them."], "values": [{"quantity": "barrier, from the bound molecule to the highest saddle", "eV": {"r²SCAN+rVV10": 2.04, "HSE06-D3(BJ)": 1.99, "optB88-vdW": 2.03, "rev-vdW-DF2": 1.94}, "agreement": "The slab's 4 methods with dispersion span 0.10 eV, or 5% of r²SCAN+rVV10's value."}, {"quantity": "energy of the highest saddle, from the reactants apart", "eV": {"r²SCAN+rVV10": 1.53, "HSE06-D3(BJ)": 1.36, "optB88-vdW": 1.35, "rev-vdW-DF2": 1.46}, "agreement": "The slab's 4 methods with dispersion agree on the sign, and span 0.18 eV, or 12% of r²SCAN+rVV10's value."}, {"quantity": "reaction energy with all the products on the surface, from the reactants apart", "eV": {"r²SCAN+rVV10": -1.99, "HSE06-D3(BJ)": -2.31, "optB88-vdW": -2.07, "rev-vdW-DF2": -1.91}, "agreement": "The slab's 4 methods with dispersion agree on the sign, and span 0.40 eV, or 20% of r²SCAN+rVV10's value."}, {"quantity": "reaction energy with the by-product in the gas, from the reactants apart"}, {"quantity": "desorption energy of the by-product, which includes the surface's relaxation afterwards, with no barrier searched for", "eV": {"r²SCAN+rVV10": 0.22, "HSE06-D3(BJ)": 0.26, "optB88-vdW": 0.31, "rev-vdW-DF2": 0.22}, "agreement": "The slab's 4 methods with dispersion agree on the sign, and span 0.09 eV, or 41% of r²SCAN+rVV10's value."}], "notes": ["Where two minima follow each other on the path, the saddle between them wasn't located. They can differ in conformation or in bonding."], "states": [{"state": "the saddle", "is": "a saddle", "energy_eV": 1.53, "lengths_Å": {"H79–C93": 1.3, "Ru81–Si55": 3.94, "Si55–H79": 2.17, "Ru81–C93": 2.4}, "angles_deg": {"Si55–H79–C93": 140, "Ru81–C93–H79": 62, "H79–Si55–Ru81": 23, "C93–Ru81–Si55": 56}, "imaginary_wavenumber_per_cm": 698, "bonded_neighbours_Å": {"Si55": "Si47 2.38, Si42 2.38, Si54 2.43", "H79": "C93 1.30", "Ru81": "8 C at 1.86 to 2.40", "C93": "H97 1.09, H98 1.10, H79 1.30, C92 1.52, Ru81 2.40"}, "loewdin_charges_e": {"Si55": -0.22, "H79": 0.13, "Ru81": 0.77, "C93": -0.44, "mean of all atoms": 0.04}, "gap_eV": {"r²SCAN+rVV10": 0.84, "HSE06-D3(BJ)": 1.29}, "dipole_e_Å": 0.92}, {"state": "the path's end", "is": "a minimum", "energy_eV": -1.99, "lengths_Å": {"H79–C93": 1.09, "Ru81–Si55": 2.42, "Si55–H79": 5.63, "Ru81–C93": 5.47}, "bonded_neighbours_Å": {"Si55": "Si47 2.39, Si42 2.39, Si54 2.40, Ru81 2.42", "H79": "C93 1.09", "Ru81": "C101 1.86, C99 1.86, C86 2.24, C85 2.26, C82 2.26, C84 2.29, C83 2.29, Si55 2.42", "C93": "H98 1.09, H79 1.09, H97 1.09, C92 1.52"}, "loewdin_charges_e": {"Si55": 0.04, "H79": 0.18, "Ru81": 0.62, "C93": -0.44, "mean of all atoms": 0.04}, "gap_eV": {"r²SCAN+rVV10": 1.67, "HSE06-D3(BJ)": 2.1}, "dipole_e_Å": 0.38}, {"state": "the surface after the step", "is": "a minimum", "lengths_Å": {"Ru81–Si55": 2.42}, "bonded_neighbours_Å": {"Si55": "Si47 2.39, Si42 2.39, Si54 2.40, Ru81 2.42", "Ru81": "C101 1.86, C99 1.86, C86 2.24, C82 2.26, C85 2.26, C83 2.29, C84 2.29, Si55 2.42"}, "loewdin_charges_e": {"Si55": 0.04, "Ru81": 0.62, "mean of all atoms": 0.04}, "gap_eV": {"r²SCAN+rVV10": 1.67, "HSE06-D3(BJ)": 2.1}, "band_edges_from_the_vacuum_eV": {"r²SCAN+rVV10": {"highest_filled": -4.72, "lowest_empty": -3.05}, "HSE06-D3(BJ)": {"highest_filled": -4.95, "lowest_empty": -2.85}}, "dipole_e_Å": 0.37}], "notes_on_the_results": {"doubts": ["Another proposed path, which might be lower, came to nothing in DFT. The path has a hump, at which no saddle was found."]}}, {"sort": "a swap of its Et for the hydrogen of the face's Si–H", "equation": "Si–H* + RuCpEt(CO)₂ → Si–Et* + RuH(C₅H₅)(CO)₂", "reacting_bonds": {"where_the_path's_search_began": "at a SiH bonded to three Si", "bonds_to_form": ["Si55–C93", "Ru81–H79"], "bonds_to_break": ["Si55–H79"], "bonds_free_to_break_or_stay": ["Ru81–C93"]}, "outcome": "One saddle was found on the path.", "doubts": ["Some of these results are doubtful; see the notes after them."], "values": [{"quantity": "barrier, from the bound molecule to the highest saddle", "eV": {"r²SCAN+rVV10": 2.08, "HSE06-D3(BJ)": 2.17, "optB88-vdW": 2.05, "rev-vdW-DF2": 1.97}, "agreement": "The slab's 4 methods with dispersion span 0.20 eV, or 10% of r²SCAN+rVV10's value."}, {"quantity": "energy of the highest saddle, from the reactants apart", "eV": {"r²SCAN+rVV10": 1.57, "HSE06-D3(BJ)": 1.54, "optB88-vdW": 1.37, "rev-vdW-DF2": 1.48}, "agreement": "The slab's 4 methods with dispersion agree on the sign, and span 0.20 eV, or 13% of r²SCAN+rVV10's value."}, {"quantity": "reaction energy with all the products on the surface, from the reactants apart", "eV": {"r²SCAN+rVV10": -1.19, "HSE06-D3(BJ)": -1.43, "optB88-vdW": -1.28, "rev-vdW-DF2": -1.13}, "agreement": "The slab's 4 methods with dispersion agree on the sign, and span 0.30 eV, or 25% of r²SCAN+rVV10's value."}, {"quantity": "reaction energy with the by-product in the gas, from the reactants apart"}, {"quantity": "desorption energy of the by-product, which includes the surface's relaxation afterwards, with no barrier searched for", "eV": {"r²SCAN+rVV10": 0.45, "HSE06-D3(BJ)": 0.56, "optB88-vdW": 0.59, "rev-vdW-DF2": 0.43}, "agreement": "The slab's 4 methods with dispersion agree on the sign, and span 0.16 eV, or 36% of r²SCAN+rVV10's value."}], "states": [{"state": "the saddle", "is": "a saddle", "energy_eV": 1.57, "lengths_Å": {"Si55–C93": 2.12, "Ru81–H79": 3.21, "Si55–H79": 1.55, "Ru81–C93": 2.62}, "angles_deg": {"H79–Si55–C93": 80, "Ru81–C93–Si55": 119, "Si55–H79–Ru81": 114, "C93–Ru81–H79": 47}, "imaginary_wavenumber_per_cm": 93, "bonded_neighbours_Å": {"Si55": "H79 1.55, C93 2.12, Si42 2.38, Si54 2.44, Si47 2.51", "H79": "Si55 1.55", "Ru81": "C101 1.86, C99 1.87, C84 2.22, C83 2.24, C85 2.27, C82 2.29, C86 2.32", "C93": "H97 1.09, H98 1.10, C92 1.51, Si55 2.12"}, "loewdin_charges_e": {"Si55": 0.27, "H79": -0.16, "Ru81": 0.69, "C93": -0.45, "mean of all atoms": 0.04}, "gap_eV": {"r²SCAN+rVV10": 1.01, "HSE06-D3(BJ)": 1.36}, "dipole_e_Å": 0.82}, {"state": "the path's end", "is": "a minimum", "energy_eV": -1.19, "lengths_Å": {"Si55–C93": 1.89, "Ru81–H79": 1.59, "Si55–H79": 3.8, "Ru81–C93": 4.62}, "bonded_neighbours_Å": {"Si55": "C93 1.89, Si47 2.37, Si42 2.37, Si54 2.40", "H79": "Ru81 1.59", "Ru81": "H79 1.59, C101 1.85, C99 1.85, C85 2.28, C82 2.28, C86 2.28, C84 2.29, C83 2.30", "C93": "H98 1.09, H97 1.10, C92 1.52, Si55 1.89"}, "loewdin_charges_e": {"Si55": 0.35, "H79": -0.1, "Ru81": 0.64, "C93": -0.51, "mean of all atoms": 0.04}, "gap_eV": {"r²SCAN+rVV10": 1.67, "HSE06-D3(BJ)": 2.11}, "dipole_e_Å": 0.2}, {"state": "the surface after the step", "is": "a minimum", "lengths_Å": {"Si55–C93": 1.89}, "bonded_neighbours_Å": {"Si55": "C93 1.89, Si42 2.36, Si47 2.36, Si54 2.40", "C93": "H97 1.10, H98 1.10, C92 1.52, Si55 1.89"}, "loewdin_charges_e": {"Si55": 0.35, "C93": -0.51, "mean of all atoms": 0.04}, "gap_eV": {"r²SCAN+rVV10": 1.68, "HSE06-D3(BJ)": 2.11}, "band_edges_from_the_vacuum_eV": {"r²SCAN+rVV10": {"highest_filled": -5.03, "lowest_empty": -3.36}, "HSE06-D3(BJ)": {"highest_filled": -5.28, "lowest_empty": -3.18}}, "dipole_e_Å": 0.17}], "notes_on_the_results": {"doubts": ["Another proposed path, which might be lower, came to nothing in DFT. It reacted in another way first."]}}, {"sort": "scission of its Ru–Et bond", "equation": "RuCpEt(CO)₂ → Ru(C₅H₅)(CO)₂* + Et*, opening one of the face's Si–Si bonds", "reacting_bonds": {"where_the_path's_search_began": "with the molecule's Ru brought to a SiH bonded to three Si, and its C to a SiH bonded to three Si, across the bond between those", "bonds_to_form": ["Ru81–Si49", "C93–Si52"], "bonds_to_break": ["Ru81–C93", "Si49–Si52"]}, "outcome": "One saddle was found on the path.", "values": [{"quantity": "barrier, from the bound molecule to the highest saddle", "eV": {"r²SCAN+rVV10": 2.15, "HSE06-D3(BJ)": 2.22, "optB88-vdW": 2.08, "rev-vdW-DF2": 2.04}, "agreement": "The slab's 4 methods with dispersion span 0.18 eV, or 8% of r²SCAN+rVV10's value."}, {"quantity": "energy of the highest saddle, from the reactants apart", "eV": {"r²SCAN+rVV10": 1.64, "HSE06-D3(BJ)": 1.59, "optB88-vdW": 1.4, "rev-vdW-DF2": 1.56}, "agreement": "The slab's 4 methods with dispersion agree on the sign, and span 0.24 eV, or 15% of r²SCAN+rVV10's value."}, {"quantity": "reaction energy with all the products on the surface, from the reactants apart", "eV": {"r²SCAN+rVV10": -1.31, "HSE06-D3(BJ)": -1.6, "optB88-vdW": -1.44, "rev-vdW-DF2": -1.22}, "agreement": "The slab's 4 methods with dispersion agree on the sign, and span 0.38 eV, or 29% of r²SCAN+rVV10's value."}], "states": [{"state": "the saddle", "is": "a saddle", "energy_eV": 1.64, "lengths_Å": {"Ru81–Si49": 4.14, "C93–Si52": 2.01, "Ru81–C93": 2.65, "Si49–Si52": 3.04}, "angles_deg": {"C93–Ru81–Si49": 56, "Si52–Si49–Ru81": 74, "Ru81–C93–Si52": 141, "Si49–Si52–C93": 84}, "imaginary_wavenumber_per_cm": 91, "bonded_neighbours_Å": {"Si49": "H73 1.51, Si41 2.34, Si48 2.36", "Si52": "H76 1.53, C93 2.01, Si43 2.34, Si44 2.37", "Ru81": "C101 1.87, C99 1.87, C84 2.21, C83 2.23, C85 2.27, C82 2.28, C86 2.32", "C93": "H97 1.09, H98 1.11, C92 1.52, Si52 2.01"}, "loewdin_charges_e": {"Si49": -0.05, "Si52": 0.32, "Ru81": 0.71, "C93": -0.46, "mean of all atoms": 0.04}, "moments_muB": {"cell": 0.0, "Ru81": 0.13}, "gap_eV": {"r²SCAN+rVV10": 0.51, "HSE06-D3(BJ)": 0.74}, "dipole_e_Å": 0.94}, {"state": "the path's end", "is": "a minimum", "energy_eV": -1.31, "lengths_Å": {"Ru81–Si49": 2.44, "C93–Si52": 1.89, "Ru81–C93": 4.24, "Si49–Si52": 4.63}, "bonded_neighbours_Å": {"Si49": "H73 1.51, Si41 2.37, Si48 2.39, Ru81 2.44", "Si52": "H76 1.50, C93 1.89, Si43 2.35, Si44 2.36", "Ru81": "C99 1.85, C101 1.85, C85 2.28, C86 2.28, C83 2.28, C82 2.28, C84 2.29, Si49 2.44", "C93": "H98 1.09, H97 1.09, C92 1.53, Si52 1.89"}, "loewdin_charges_e": {"Si49": 0.1, "Si52": 0.45, "Ru81": 0.63, "C93": -0.52, "mean of all atoms": 0.04}, "gap_eV": {"r²SCAN+rVV10": 1.72, "HSE06-D3(BJ)": 2.16}, "dipole_e_Å": 0.69}]}, {"sort": "loss of its CO to the gas", "equation": "RuCpEt(CO)₂ → Ru(C₅H₅)Et(CO)* + CO", "reacting_bonds": {"where_the_path's_search_began": "at a SiH bonded to three Si", "bonds_to_break": ["Ru81–C99"], "pairs_that_the_search_drew_together": ["Ru81–H78", "Ru81–Si54"], "bonds_free_to_break_or_stay": ["Si54–H78"]}, "outcome": "Two saddles were found on the path. Another proposed path has a saddle 0.23 eV lower in r²SCAN+rVV10, but was passed over, as its product was poorer or its other stages higher or not found.", "values": [{"quantity": "barrier, from the bound molecule to the highest saddle", "eV": {"r²SCAN+rVV10": 2.31, "HSE06-D3(BJ)": 2.4, "optB88-vdW": 2.15, "rev-vdW-DF2": 2.2, "ωB97M-V": 2.49}, "agreement": "The slab's 5 methods with dispersion span 0.34 eV, or 15% of r²SCAN+rVV10's value."}, {"quantity": "energy of the highest saddle, from the reactants apart", "eV": {"r²SCAN+rVV10": 1.79, "HSE06-D3(BJ)": 1.77, "optB88-vdW": 1.47, "rev-vdW-DF2": 1.72, "ωB97M-V": 1.86}, "agreement": "The slab's 5 methods with dispersion agree on the sign, and span 0.39 eV, or 22% of r²SCAN+rVV10's value."}, {"quantity": "reaction energy with all the products on the surface, from the reactants apart", "eV": {"r²SCAN+rVV10": 0.28, "HSE06-D3(BJ)": -0.02, "optB88-vdW": 0.1, "rev-vdW-DF2": 0.29, "ωB97M-V": -0.15}, "agreement": "The slab's 5 methods with dispersion disagree on the sign, and span 0.44 eV, or 157% of r²SCAN+rVV10's value."}, {"quantity": "reaction energy with the by-product in the gas, from the reactants apart"}, {"quantity": "desorption energy of the by-product, which includes the surface's relaxation afterwards, with no barrier searched for", "eV": {"r²SCAN+rVV10": 0.14, "HSE06-D3(BJ)": 0.18, "optB88-vdW": 0.21, "rev-vdW-DF2": 0.15, "ωB97M-V": 0.16}, "agreement": "The slab's 5 methods with dispersion agree on the sign, and span 0.07 eV, or 50% of r²SCAN+rVV10's value."}], "states": [{"state": "saddle 1", "is": "a saddle", "energy_eV": 1.79, "lengths_Å": {"Ru81–C99": 2.14, "Ru81–H78": 2.09, "Ru81–Si54": 3.49, "Si54–H78": 1.53}, "imaginary_wavenumber_per_cm": 145, "bonded_neighbours_Å": {"Si54": "H78 1.53, Si46 2.35, Si45 2.35, Si55 2.40", "H78": "Si54 1.53", "Ru81": "C101 1.78, C93 2.14, C99 2.14, C85 2.18, C86 2.19, C84 2.46", "C99": "O100 1.14, Ru81 2.14"}, "loewdin_charges_e": {"Si54": 0.17, "H78": -0.09, "Ru81": 0.68, "C99": 0.17, "mean of all atoms": 0.04}, "gap_eV": {"r²SCAN+rVV10": 1.42, "HSE06-D3(BJ)": 2.01}, "dipole_e_Å": 0.3, "other_bonds_since_the_reactants": "Ru81–C83 parted"}, {"state": "the path's end", "is": "a minimum", "energy_eV": 0.28, "lengths_Å": {"Ru81–C99": 5.01, "Ru81–H78": 1.61, "Ru81–Si54": 2.45, "Si54–H78": 1.84}, "bonded_neighbours_Å": {"Si54": "H78 1.84, Si46 2.39, Si45 2.40, Si55 2.42, Ru81 2.45", "H78": "Ru81 1.61, Si54 1.84", "Ru81": "H78 1.61, C101 1.83, C93 2.17, C86 2.25, C82 2.28, C85 2.28, C83 2.31, C84 2.32, Si54 2.45", "C99": "O100 1.13"}, "loewdin_charges_e": {"Si54": 0.11, "H78": -0.02, "Ru81": 0.67, "C99": 0.26, "mean of all atoms": 0.04}, "gap_eV": {"r²SCAN+rVV10": 1.66, "HSE06-D3(BJ)": 2.09}, "dipole_e_Å": 0.52}, {"state": "the surface after the step", "is": "a minimum", "lengths_Å": {"Ru81–H78": 1.61, "Ru81–Si54": 2.45, "Si54–H78": 1.85}, "bonded_neighbours_Å": {"Si54": "H78 1.85, Si46 2.39, Si45 2.40, Si55 2.42, Ru81 2.45", "H78": "Ru81 1.61, Si54 1.85", "Ru81": "H78 1.61, C101 1.83, C93 2.18, C86 2.25, C82 2.28, C85 2.28, C83 2.31, C84 2.32, Si54 2.45"}, "loewdin_charges_e": {"Si54": 0.11, "H78": -0.02, "Ru81": 0.67, "mean of all atoms": 0.04}, "gap_eV": {"r²SCAN+rVV10": 1.66, "HSE06-D3(BJ)": 2.09}, "band_edges_from_the_vacuum_eV": {"r²SCAN+rVV10": {"highest_filled": -4.47, "lowest_empty": -2.81}, "HSE06-D3(BJ)": {"highest_filled": -4.74, "lowest_empty": -2.64}}, "dipole_e_Å": 0.53}]}], "rates": {"about": "Rates are by transition-state theory, from each named method's energies on r²SCAN+rVV10's structures, with a value for each temperature. The spread is the range of the methods' logarithms. rev-vdW-DF2 and optB88-vdW are close kin, so their agreement shows little. Gases are ideal, with their translation, rigid rotation, symmetry number and spin. Calculated vibrations are r²SCAN+rVV10's harmonic ones, of the whole molecule and of the surface's light atoms that it engages. A small imaginary one counts as real, and any under 50 cm⁻¹ is raised to that. Estimated vibrations come from a rule of ours, which turns a gas's rigid motions into soft vibrations and is fitted to calculated ones, so their prefactors are only typical ones. On 919 calculated states, most of them outside that fit, it misses the free energy's thermal part by 12% on average (about 13-fold in a rate at 280 °C), and by far more with bulky ligands, so it's shifted to match a like calculated state where there is one. Every site is taken to cover 0.2 nm², to match the calculated one, to ignore its neighbours and to trap each molecule that strikes it while it's empty. Desorption follows from that by detailed balance. “At once” marks a constant over kT/h, about 10¹³ s⁻¹, where this theory fails and no spread is given. A reaction's rate is how fast an unreacted site is converted for good, if that were its only reaction. A product can fall back until its by-product leaves, or until a further step uses it up, which is assumed to take a second. Only the time that a site spends unreacted is counted, so a rate can exceed that step's. The rate includes the wait for a molecule, so it can't exceed the collisions, and methods that all reach that limit may still differ on the barrier. Tunnelling, other conformers and a weakly bound molecule's free gliding are left out, so the spread isn't the whole error. These are single steps on an ideal face, and not rates of growth.", "celsius": [150, 250, 350, 450], "gas_pressure_Pa": 10, "log10_collisions_with_a_site_per_second": [4.2, 4.2, 4.1, 4.1], "the_whole_molecule": {"vibrations": "calculated", "entropy_of_adsorption_J_per_mol_K_at_250_C_and_1_bar": -183, "desorption": {"log10_rate_constant_per_second": {"r²SCAN+rVV10": [12.6, "at once", "at once", "at once"], "rev-vdW-DF2": ["at once", "at once", "at once", "at once"], "optB88-vdW": [10.6, 12.0, 12.8, "at once"], "HSE06-D3(BJ)": [11.2, 12.5, "at once", "at once"], "ωB97M-V": [11.3, 12.5, "at once", "at once"]}}, "log10_share_of_sites_taken_if_it_did_not_react": {"r²SCAN+rVV10": [-8.4, -9.4, -10.1, -10.5], "rev-vdW-DF2": [-8.8, -9.7, -10.3, -10.7], "optB88-vdW": [-6.4, -7.8, -8.7, -9.4], "HSE06-D3(BJ)": [-7.0, -8.3, -9.1, -9.7], "ωB97M-V": [-7.1, -8.4, -9.2, -9.7], "spread": [2.4, 1.9, 1.6, 1.3]}}, "reactions": [{"equation": "Si–H* + RuCpEt(CO)₂ → Si–RuEt(CO)₂* + CpH", "vibrations": "calculated", "over_its_transition_state_from_the_bound_molecule": {"arrhenius_activation_energy_eV_at_250_C": {"r²SCAN+rVV10": 1.79, "rev-vdW-DF2": 1.7, "optB88-vdW": 1.75, "HSE06-D3(BJ)": 1.8, "ωB97M-V": 2.13}, "log10_rate_constant_per_second": {"r²SCAN+rVV10": [-8.1, -4.0, -1.2, 0.8], "rev-vdW-DF2": [-7.0, -3.1, -0.5, 1.4], "optB88-vdW": [-7.6, -3.6, -0.9, 1.1], "HSE06-D3(BJ)": [-8.1, -4.1, -1.3, 0.7], "ωB97M-V": [-12.1, -7.3, -4.0, -1.6], "spread": [5.1, 4.2, 3.5, 3.0]}}, "log10_reverse_rate_constant_per_second": {"r²SCAN+rVV10": [5.5, 6.9, 7.9, 8.6], "rev-vdW-DF2": [5.9, 7.3, 8.2, 8.9], "optB88-vdW": [5.3, 6.7, 7.8, 8.5], "HSE06-D3(BJ)": [4.8, 6.4, 7.4, 8.2], "ωB97M-V": [2.8, 4.7, 6.0, 7.0], "spread": [3.1, 2.6, 2.2, 1.9]}, "desorption_of_its_by_product": {"log10_prefactor_per_second_at_250_C": 17.7, "arrhenius_activation_energy_eV_at_250_C": {"r²SCAN+rVV10": 0.57, "rev-vdW-DF2": 0.51, "optB88-vdW": 0.61, "ωB97M-V": 0.75}, "log10_rate_constant_per_second": {"r²SCAN+rVV10": [10.9, 12.2, 13.1, "at once"], "rev-vdW-DF2": [11.6, 12.8, "at once", "at once"], "optB88-vdW": [10.4, 11.8, 12.7, "at once"], "HSE06-D3(BJ)": [12.7, "at once", "at once", "at once"], "ωB97M-V": [8.7, 10.5, 11.6, 12.4], "spread": [4.0, null, null, null]}}, "log10_chance_that_a_colliding_molecule_reacts_before_it_leaves": {"r²SCAN+rVV10": [-20.7, -17.6, -13.8], "rev-vdW-DF2": [-20.0, -17.0, -14.9, -13.4], "optB88-vdW": [-18.2, -15.6, -13.7, -12.4], "HSE06-D3(BJ)": [-19.4, -16.5, -14.5, -13.1], "ωB97M-V": [-23.5, -19.8, -17.3]}, "log10_rate_per_site_per_second_if_it_were_the_only_reaction": {"r²SCAN+rVV10": [-16.5, -13.4, -11.3, -9.7], "rev-vdW-DF2": [-15.8, -12.8, -10.8, -9.3], "optB88-vdW": [-14.0, -11.4, -9.6, -8.3], "HSE06-D3(BJ)": [-15.2, -12.4, -10.4, -9.0], "ωB97M-V": [-19.3, -15.6, -13.2, -11.4], "spread": [5.3, 4.2, 3.6, 3.1]}}, {"equation": "Si–H* + RuCpEt(CO)₂ → Si–Ru(C₅H₅)(CO)₂* + C₂H₆", "vibrations": "calculated and estimated", "over_its_transition_state_from_the_bound_molecule": {"log10_prefactor_per_second_at_250_C": 13.4, "log10_rate_constant_per_second": {"r²SCAN+rVV10": [-10.4, -5.8, -2.7, -0.5], "rev-vdW-DF2": [-9.2, -4.9, -2.0, 0.2], "optB88-vdW": [-10.3, -5.7, -2.7, -0.4], "HSE06-D3(BJ)": [-9.8, -5.4, -2.4, -0.2], "spread": [1.2, 0.9, 0.7, 0.7]}}, "log10_rate_per_site_per_second_if_it_were_the_only_reaction": {"r²SCAN+rVV10": [-18.8, -15.3, -12.8, -11.0], "rev-vdW-DF2": [-18.0, -14.6, -12.3, -10.5], "optB88-vdW": [-16.7, -13.5, -11.4, -9.8], "HSE06-D3(BJ)": [-16.9, -13.7, -11.5, -9.9], "spread": [2.1, 1.8, 1.4, 1.2]}}, {"equation": "Si–H* + RuCpEt(CO)₂ → Si–Et* + RuH(C₅H₅)(CO)₂", "vibrations": "calculated and estimated", "over_its_transition_state_from_the_bound_molecule": {"log10_prefactor_per_second_at_250_C": 12.8, "log10_rate_constant_per_second": {"r²SCAN+rVV10": [-11.6, -6.9, -3.8, -1.5], "rev-vdW-DF2": [-10.3, -5.9, -2.9, -0.7], "optB88-vdW": [-11.2, -6.6, -3.5, -1.2], "HSE06-D3(BJ)": [-12.7, -7.8, -4.5, -2.1], "spread": [2.4, 1.9, 1.6, 1.4]}}, "log10_rate_per_site_per_second_if_it_were_the_only_reaction": {"r²SCAN+rVV10": [-20.0, -16.4, -13.8, -12.0], "rev-vdW-DF2": [-19.0, -15.6, -13.2, -11.4], "optB88-vdW": [-17.6, -14.4, -12.2, -10.6], "HSE06-D3(BJ)": [-19.7, -16.1, -13.6, -11.8], "spread": [2.4, 2.0, 1.6, 1.4]}}, {"equation": "RuCpEt(CO)₂ → Ru(C₅H₅)(CO)₂* + Et*, opening one of the face's Si–Si bonds", "vibrations": "calculated and estimated", "over_its_transition_state_from_the_bound_molecule": {"log10_rate_constant_per_second": {"r²SCAN+rVV10": [-12.3, -7.5, -4.1, -1.7], "rev-vdW-DF2": [-11.0, -6.4, -3.2, -0.9], "optB88-vdW": [-11.5, -6.7, -3.5, -1.2], "HSE06-D3(BJ)": [-13.1, -8.1, -4.7, -2.2], "spread": [2.1, 1.7, 1.5, 1.3]}}, "log10_rate_per_site_per_second_if_it_were_the_only_reaction": {"r²SCAN+rVV10": [-20.8, -16.9, -14.2, -12.2], "rev-vdW-DF2": [-19.8, -16.1, -13.5, -11.6], "optB88-vdW": [-17.9, -14.5, -12.2, -10.6], "HSE06-D3(BJ)": [-20.1, -16.4, -13.8, -11.9], "spread": [2.9, 2.4, 2.0, 1.6]}}, {"equation": "RuCpEt(CO)₂ → Ru(C₅H₅)Et(CO)* + CO", "vibrations": "calculated and estimated", "over_its_transition_state_from_the_bound_molecule": {"log10_rate_constant_per_second": {"r²SCAN+rVV10": [-14.2, -8.9, -5.4, -2.8], "rev-vdW-DF2": [-12.9, -7.9, -4.5, -2.0], "optB88-vdW": [-12.2, -7.4, -4.1, -1.7], "HSE06-D3(BJ)": [-15.2, -9.8, -6.1, -3.4], "ωB97M-V": [-16.3, -10.6, -6.8, -4.0], "spread": [4.1, 3.2, 2.7, 2.3]}}, "log10_rate_per_site_per_second_if_it_were_the_only_reaction": {"rev-vdW-DF2": [-21.6, -17.6, -14.8, -12.8], "optB88-vdW": [-18.7, -15.2, -12.8, -11.0], "HSE06-D3(BJ)": [-22.3, -18.1, -15.2, -13.1], "ωB97M-V": [-23.4, -19.0, -16.0, -13.8]}}]}, "notes_on_the_results": {"doubts": ["D3's coefficients for Ru switch near these structures, by a step of about 0.12 eV for each such atom, so HSE06-D3(BJ)'s values are less sure."]}, "run_times": ["placing of the adsorbate's starts, by geometry alone: 5 s on 4 vCPUs (Intel Xeon).", "relaxations with a learned potential, and not DFT, 2 runs (102 atoms): 2 to 41 s each on one shared H100.", "anneals by molecular dynamics, and relaxations with a learned potential, and not DFT, 8 runs (86 to 102 atoms): 11 to 69 s each on one shared H100.", "search for poses with the learned potential PET-MAD-S 1.6.0 and D3 (102 atoms): 863 s on 16 vCPUs (AMD EPYC).", "r²SCAN+rVV10 relaxation, with the learned potential PET-MAD choosing the steps, 25 runs (80 to 102 atoms): 41 to 231 s each on 16 vCPUs (AMD EPYC, Intel Xeon).", "r²SCAN+rVV10 single point, with a search for lower electronic states, 48 runs (80 to 102 atoms): 53 to 540 s each on 16 vCPUs (AMD EPYC, Intel Xeon).", "r²SCAN+rVV10 relaxation of a molecule in the DFT code, with the learned potential PET-MAD choosing the steps, 7 runs (2 to 22 atoms): 21 to 73 s each on 8 vCPUs (AMD EPYC, Intel Xeon).", "r²SCAN+rVV10 single point of a molecule in the DFT code, with a search for lower electronic states, 7 runs (2 to 22 atoms): 21 to 77 s each on 8 vCPUs (AMD EPYC, Intel Xeon).", "search for the step's paths with the learned potential PET-MAD and D3(BJ), 5 runs (102 atoms): 1,078 to 2,860 s each on 32 vCPUs (AMD EPYC).", "first guesses at the step's saddles with the learned potential PET-MAD and D3(BJ), 5 runs (102 atoms): 219 to 451 s each on 16 vCPUs (AMD EPYC, Intel Xeon).", "searches for saddles and their ends with a learned potential, and not DFT, 15 runs (102 atoms): 17 to 522 s each on one shared H100.", "turning groups about their bonds, with no energies, 5 runs: 2 to 3 s each on 4 vCPUs (AMD EPYC, Intel Xeon).", "checks of the proposed structures with the learned potential PET-MAD and D3(BJ), 5 runs (102 atoms): 123 to 1,008 s each on 8 vCPUs (AMD EPYC).", "r²SCAN+rVV10 search for saddles and their ends in the DFT code, with the learned potential PET-MAD choosing the steps, 5 runs (102 atoms): 683 to 8,771 s each on 32 vCPUs (AMD EPYC, Intel Xeon).", "r²SCAN+rVV10 search for saddles and their ends in the DFT code, with the learned potential PET-MAD choosing the steps, 4 runs (102 atoms): 193 to 490 s each on one H100.", "rev-vdW-DF2 single point of a molecule in the DFT code, with a search for lower electronic states, 7 runs (2 to 22 atoms): 12 to 70 s each on 8 vCPUs (AMD EPYC, Intel Xeon).", "optB88-vdW single point of a molecule in the DFT code, with a search for lower electronic states, 7 runs (2 to 22 atoms): 11 to 156 s each on 8 vCPUs (AMD EPYC, Intel Xeon).", "HSE06-D3(BJ) single point of a molecule in the DFT code, with a search for lower electronic states (22 atoms): 9 s on one H200.", "HSE06-D3(BJ) single point of a molecule in the DFT code, with a search for lower electronic states, 5 runs (2 to 11 atoms): 13 to 41 s each on 8 vCPUs (AMD EPYC, Intel Xeon).", "rev-vdW-DF2 single point, with a search for lower electronic states, 2 runs (80 to 102 atoms): 52 to 211 s each on 16 vCPUs (AMD EPYC, Intel Xeon).", "optB88-vdW single point, with a search for lower electronic states, 2 runs (80 to 102 atoms): 40 to 199 s each on 16 vCPUs (AMD EPYC, Intel Xeon).", "HSE06-D3(BJ) single point, with a search for lower electronic states (80 atoms): 13 s on one H200.", "rev-vdW-DF2 single points on 5 structures in the DFT code, with a search for lower electronic states, 3 runs (102 atoms): 277 to 895 s each on 16 vCPUs (AMD EPYC, Intel Xeon).", "optB88-vdW single points on 5 structures in the DFT code, with a search for lower electronic states, 3 runs (102 atoms): 376 to 1,633 s each on 16 vCPUs (AMD EPYC, Intel Xeon).", "HSE06-D3(BJ) single points on 5 structures in the DFT code, with a search for lower electronic states (102 atoms): 111 s on one H100.", "r²SCAN+rVV10 search for saddles and their ends in the DFT code, with the learned potential PET-MAD choosing the steps, 7 runs (102 atoms): 2,051 to 4,611 s each on 16 vCPUs (AMD EPYC, Intel Xeon).", "ωB97M-V single point of a molecule in the DFT code, with a search for lower electronic states (22 atoms): 16 s on one H200.", "ωB97M-V single point of a molecule in the DFT code, with a search for lower electronic states, 3 runs (2 to 11 atoms): 29 to 103 s each on 8 vCPUs (AMD EPYC, Intel Xeon).", "ωB97M-V single point, with a search for lower electronic states (80 atoms): 46 s on one H200.", "HSE06-D3(BJ) single points on 5 structures in the DFT code, with a search for lower electronic states, 2 runs (102 atoms): 1,821 to 5,609 s each on 16 vCPUs (AMD EPYC, Intel Xeon).", "a run of the DFT code that needed more memory, 3 runs (91 to 102 atoms): 2,618 to 12,214 s each on 16 vCPUs (AMD EPYC, Intel Xeon).", "ωB97M-V single points on 5 structures in the DFT code, with a search for lower electronic states, 2 runs (102 atoms): 6,255 to 8,422 s each on 32 vCPUs (AMD EPYC, Intel Xeon).", "HSE06-D3(BJ) single point of a molecule in the DFT code, with a search for lower electronic states (16 atoms): 30 s on 16 vCPUs (AMD EPYC).", "rev-vdW-DF2 single points on 4 structures in the DFT code, with a search for lower electronic states, 3 runs (102 atoms): 260 to 728 s each on 16 vCPUs (AMD EPYC, Intel Xeon).", "optB88-vdW single points on 4 structures in the DFT code, with a search for lower electronic states, 3 runs (102 atoms): 298 to 834 s each on 16 vCPUs (AMD EPYC, Intel Xeon).", "HSE06-D3(BJ) single points on 4 structures in the DFT code, with a search for lower electronic states, 3 runs (102 atoms): 1,519 to 1,697 s each on 16 vCPUs (AMD EPYC).", "rev-vdW-DF2 single points on 3 structures in the DFT code, with a search for lower electronic states (102 atoms): 193 s on 16 vCPUs (AMD EPYC).", "optB88-vdW single points on 3 structures in the DFT code, with a search for lower electronic states (102 atoms): 240 s on 16 vCPUs (AMD EPYC).", "HSE06-D3(BJ) single points on 3 structures in the DFT code, with a search for lower electronic states (102 atoms): 3,504 s on 16 vCPUs (Intel Xeon).", "ωB97M-V single points on 4 structures in the DFT code, with a search for lower electronic states (102 atoms): 6,260 s on 32 vCPUs (AMD EPYC).", "r²SCAN+rVV10 force constants by finite differences in the DFT code, 20 runs (80 to 102 atoms): 125 to 2,693 s each on 16 vCPUs (AMD EPYC, Intel Xeon).", "r²SCAN+rVV10 force constants by finite differences in the DFT code, 2 runs (11 to 22 atoms): 369 to 1,392 s each on 8 vCPUs (Intel Xeon).", "HSE06-D3(BJ) single point, with a search for lower electronic states (102 atoms): 769 s on 16 vCPUs (Intel Xeon).", "ωB97M-V single point, with a search for lower electronic states (102 atoms): 2,856 s on 16 vCPUs (Intel Xeon)."]}